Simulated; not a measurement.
{"formula": "C8H14CaN4O8S2", "space_group": "P-1", "property": "relaxed structure and formation energy", "method": {"name": "r²SCAN+rVV10", "program": "dft", "known_error": "On molecular and organic crystals with hydrogen in our tests, none with a Hubbard U, it put 14 formation energies 0.1 eV per atom below their measured enthalpies, and made volumes 5% too small, on average. Its competing phases and elements may have used any of our builds. Put on one zero, their energies agreed within 0.13 meV per atom in nine of ten, but about one magnetic run in fifty ended in another state."}, "notes": ["The hull is built from a list of measured and predicted phases of these elements, in the same method. Most of those were relaxed by a learned potential and then loosely by DFT, which in a few left the potential's cell as it was.", "The formation energy leaves out zero-point energy, which matters with so much hydrogen, and in our tests those of compounds rich in N–H bonds lay 0.06 to 0.19 eV per atom below their measured enthalpies.", "The cohesive energy is relative to free atoms, and not to free molecules.", "An organic compound can lie far above the hull and still keep, since its bonds change only over high barriers.", "The groups are judged by their atoms' distances, and leave out bonds to metals.", "A label such as C1 counts that element's sites, in the structure's order.", "The formation energy is relative to fcc Ca, graphite, O₂ molecules, N₂ molecules, H₂ molecules and orthorhombic S₈.", "Our list of phases has no other structure of this formula, so none was compared.", "In a crystal of molecules, the gap in r²SCAN+rVV10 was typically 35 to 45% narrower than by G₀W₀ in our tests."], "structure": {"cell": {"a": 8.229, "b": 8.974, "c": 10.433, "alpha": 77.25, "beta": 85.99, "gamma": 71.57}, "sites": [["Ca", "2i", 0.0485, 0.2425, 0.2915], ["C", "2i", 0.2603, 0.444, 0.9917], ["C", "2i", 0.315, 0.5001, 0.8651], ["C", "2i", 0.3628, 0.3061, 0.0733], ["C", "2i", 0.3578, 0.1703, 0.6885], ["C", "2i", 0.3885, 0.9151, 0.4415], ["C", "2i", 0.4025, 0.3453, 0.4845], ["C", "2i", 0.4137, 0.7126, 0.0937], ["C", "2i", 0.4434, 0.7711, 0.5336], ["O", "2i", 0.0353, 0.1767, 0.0851], ["O", "2i", 0.0353, 0.514, 0.288], ["O", "2i", 0.067, 0.9753, 0.6544], ["O", "2i", 0.0713, 0.7225, 0.4967], ["O", "2i", 0.2304, 0.614, 0.7792], ["O", "2i", 0.252, 0.0299, 0.4459], ["O", "2i", 0.3243, 0.2375, 0.1852], ["O", "2i", 0.3413, 0.4808, 0.4093], ["N", "2i", 0.3078, 0.308, 0.597], ["N", "2i", 0.4742, 0.7646, 0.9747], ["N", "2i", 0.4821, 0.4191, 0.8303], ["N", "2i", 0.4934, 0.9373, 0.3335], ["H", "2i", -0.016, 0.6155, 0.227], ["H", "2i", 0.0605, 0.8079, 0.9717], ["H", "2i", 0.0539, 0.819, 0.4272], ["H", "2i", 0.1191, 1.0004, 0.7247], ["H", "2i", 0.1142, 0.0712, 0.0786], ["H", "2i", 0.1404, 0.5232, 0.3193], ["H", "2i", 0.1438, 0.9868, 0.577], ["H", "2i", 0.1331, 0.5036, 0.0232], ["H", "2i", 0.1757, 0.6447, 0.4732], ["H", "2i", 0.1919, 0.3886, 0.6107], ["H", "2i", 0.3654, 0.7456, 0.6183], ["H", "2i", 0.3999, 0.8714, 0.9203], ["H", "2i", 0.4492, 0.0457, 0.2672], ["H", "2i", 0.471, 0.5382, 0.2598], ["S", "2i", 0.2171, 0.8061, 0.1471], ["S", "2i", 0.2415, 0.1371, 0.826]], "relaxed_in": "r²SCAN+rVV10", "before_relaxation": {"source": "a measured one from the Crystallography Open Database", "space_group": "P-1", "cell": {"a": 8.418, "b": 9.142, "c": 10.674, "alpha": 76.07, "beta": 84.55, "gamma": 70.73}, "sites": [["Ca", "2i", 0.0478, 0.243, 0.2906], ["C", "2i", 0.2582, 0.4401, 0.9827], ["C", "2i", 0.3141, 0.4975, 0.859], ["C", "2i", 0.3582, 0.3071, 0.0649], ["C", "2i", 0.3601, 0.1613, 0.6926], ["C", "2i", 0.3868, 0.9201, 0.4356], ["C", "2i", 0.4049, 0.3358, 0.4902], ["C", "2i", 0.4154, 0.7087, 0.097], ["C", "2i", 0.4418, 0.7784, 0.5268], ["O", "2i", 0.0287, 0.1775, 0.09], ["O", "2i", 0.0412, 0.5102, 0.2849], ["O", "2i", 0.0679, 0.9715, 0.6518], ["O", "2i", 0.0704, 0.7176, 0.4996], ["O", "2i", 0.2303, 0.6082, 0.7728], ["O", "2i", 0.2493, 0.0327, 0.4393], ["O", "2i", 0.3181, 0.2379, 0.1753], ["O", "2i", 0.3423, 0.4698, 0.4156], ["N", "2i", 0.3123, 0.2971, 0.602], ["N", "2i", 0.4788, 0.7606, 0.981], ["N", "2i", 0.4814, 0.4201, 0.8265], ["N", "2i", 0.4903, 0.943, 0.329], ["H", "2i", 0.002, 0.575, 0.227], ["H", "2i", 0.044, 0.806, 0.956], ["H", "2i", 0.064, 0.793, 0.446], ["H", "2i", 0.108, 0.983, 0.708], ["H", "2i", 0.109, 0.093, 0.086], ["H", "2i", 0.123, 0.51, 0.308], ["H", "2i", 0.139, 0.985, 0.585], ["H", "2i", 0.151, 0.4929, 0.0103], ["H", "2i", 0.162, 0.654, 0.485], ["H", "2i", 0.217, 0.3658, 0.6136], ["H", "2i", 0.3757, 0.7592, 0.5999], ["H", "2i", 0.4139, 0.8424, 0.9305], ["H", "2i", 0.4563, 0.0306, 0.2721], ["H", "2i", 0.4797, 0.5424, 0.2472], ["S", "2i", 0.2181, 0.7988, 0.1455], ["S", "2i", 0.2426, 0.1246, 0.8259]]}}, "values": {"formation_energy_eV_per_atom": -0.768, "energy_above_hull_meV_per_atom": 95, "cohesive_energy_eV_per_atom": 4.68, "band_gap_eV": 3.34, "gap_is_direct": false, "least_direct_gap_eV": 3.4, "density_g_per_cm3": 1.86, "volume_Å3_per_atom": 9.63, "magnetic_order": "none", "covalent_groups_of_non_metals_per_formula_unit": {"C4H3N2O2S": 2, "H2O": 4}, "dimensions_of_bonding": 0, "is_polar": false, "nearest_neighbours_Å": {"O–H": 0.97, "N–H": 1.02, "C–H": 1.08, "C–O": 1.25, "C–N": 1.34, "C–S": 1.69, "Ca–O": 2.33}, "neighbours": {"Ca": "7 O at 2.33 to 2.46 Å", "C1 and C8": "1 H at 1.08 Å and 2 C at 1.39 to 1.40 Å (C–C–C 120 to 121°)", "C2, C3, C5 and C6": "1 O at 1.25 to 1.27 Å, 1 N at 1.39 to 1.40 Å and 1 C at 1.39 to 1.40 Å", "C4 and C7": "2 N at 1.34 to 1.35 Å (117° apart) and 1 S at 1.69 Å", "O1, O2, O3 and O4": "2 H at 0.97 to 1.00 Å (105 to 106° apart) and 1 Ca at 2.37 to 2.40 Å", "O5, O6 and O7": "1 C at 1.25 to 1.27 Å and 1 Ca at 2.33 to 2.46 Å", "O8": "1 C at 1.26 Å", "N1, N2, N3 and N4": "1 H at 1.02 to 1.03 Å and 2 C at 1.34 to 1.40 Å (C–N–C 124 to 125°)", "H1, H2 and H4": "1 O at 0.97 to 0.98 Å, facing 1 S at 2.27 to 2.38 Å (O–H···S 150 to 162°)", "H3, H6 and H9": "1 O at 0.98 Å, facing 1 O at 1.84 to 1.87 Å (O–H···O 153 to 167°)", "H5": "1 O at 0.98 Å, facing 1 S at 2.22 Å (O–H···S 152°)", "H7": "1 O at 1.00 Å, facing 1 O at 1.62 Å (O–H···O 172°)", "H8 and H11": "1 C at 1.08 Å", "H10": "1 N at 1.02 Å, facing 1 O at 2.12 Å (N–H···O 157°)", "H12": "1 N at 1.03 Å, facing 1 S at 2.35 Å (N–H···S 169°)", "H13 and H14": "1 N at 1.03 Å, facing 1 O at 1.76 to 1.90 Å (N–H···O 164 to 169°)", "S1 and S2": "1 C at 1.69 Å"}, "lowest_mixture_of_other_formulas": [{"formula": "(NH4)2SO4", "space_group": "Pna2_1", "share_of_atoms": 0.304, "formation_energy_eV_per_atom": -0.92, "structure_is_from": "the Materials Project"}, {"formula": "NH4CH2O2N", "space_group": "Ibam", "share_of_atoms": 0.297, "formation_energy_eV_per_atom": -0.731, "structure_is_from": "the Materials Project"}, {"formula": "C", "share_of_atoms": 0.162}, {"formula": "CaCO3", "space_group": "Pnma", "share_of_atoms": 0.135, "formation_energy_eV_per_atom": -2.484, "structure_is_from": "the Materials Project"}, {"formula": "(NH4)2S5", "space_group": "P2_1/c", "share_of_atoms": 0.101, "formation_energy_eV_per_atom": -0.3, "structure_is_from": "the Materials Project"}], "energy_above_that_mixture_meV_per_atom": 95}, "measured": ["Measured at an unlisted temperature: a = 8.418 Å, b = 9.142 Å, c = 10.674 Å, α = 76.07°, β = 84.55° and γ = 70.73° (Golovnev et al., Journal of Coordination Chemistry, 2013; COD 1529220). The relaxed volume is 5.3% smaller. In the measured cell, the relaxed fractional coordinates put every atom but H within 0.13 Å of its measured place, and every H within 0.36 Å. A measured place of H is often rough, above all where it was found with X-rays, which hardly see H and put it too near the atom that it is bonded to."], "notes_on_the_results": {"notes": ["DFT reaches this structure both by itself and after a learned potential has taken the relaxation's first steps. No distortion of lower symmetry was looked for, except any that an order of spins or orbitals brings, so the crystal may be unstable against one.", "Its volume ends 5% smaller than in the measured structure from which it began. The calculation leaves out thermal and zero-point expansion.", "The strongest bonds, judged by their lengths, form separate Ca₂C₁₆O₁₆N₈H₂₈S₄ groups, and the shortest contact between those is O–H at 1.62 Å. Between atoms other than H it is O–O at 2.61 Å.", "No moments survive from a start with parallel spins.", "The band gap is indirect, from a point near k = (−0.33, 0.37, 0.36) to the zone-boundary point k = (0, 0, 0.5). The least direct gap lies at a point near k = (0, 0.33, 0.5). Here k is in the reciprocal axes of the conventional cell."]}, "run_times": {"relaxation_and_ground_state": ["The learned potential PET-MAD, first guess at the structure, which DFT may not use (74 atoms): 48 s on 4 vCPUs (AMD EPYC).", "r²SCAN+rVV10 single point, 2 runs (74 atoms, 18 k-points, spin-polarised): 38 to 43 s each on 16 vCPUs (Intel Xeon).", "r²SCAN+rVV10 relaxation, 3 runs (74 atoms): from 45 s (12 k-points, 10 steps) to 68 s (60 k-points, 2 steps) on 16 vCPUs (Intel Xeon), summing to 2.7 min.", "r²SCAN+rVV10 single point with band energies, 3 runs (74 atoms, 18 k-points): from 21 s (bands at 15 k-points) to 51 s (bands at 66 k-points) on 16 vCPUs (Intel Xeon), summing to 1.9 min.", "Together these used 99 vCPU-minutes."]}}